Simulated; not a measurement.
{"material": "amorphous Nb₂Ti₂O₉ on InGaAs₂", "family": "amorphous insulators on silicon, germanium and other cubic channels", "design": {"channel": "InGaAs2", "host": "Ti", "guest": "Nb", "share": 0.5, "nitrogen": 0}, "what": "one periodic stack of amorphous Nb₂Ti₂O₉ and InGaAs₂(001), with two interfaces", "formula": "Ga24In24Nb22Ti22As40O111", "method": "A stack is periodic, with two abrupt interfaces on InGaAs₂(001), and has no native oxide, interlayer, hydrogen or fixed charge. Both of the channel's faces end in Ga and In. The insulator has just enough extra anions to take the electrons of the faces' cut bonds. The channel is an unstrained, ordered cell of eight atoms, and not a random alloy. The insulator was melted and quenched between the faces by the learned potential PET-MAD, with every mass set to 25 u, under restraints that keep the channel whole, its back bonds free of anions, the anions apart and the film unpolarised. Then r²SCAN relaxed it for up to about eight steps at one k-point, with the channel's inner planes held, and lined up the two sides by the potentials at their atoms. The insulator's edges are medians over 6 cells of the glass alone, which PET-MAD quenched and r²SCAN relaxed. They are from PBE0 with 1/ε∞ of exact exchange, in one snapshot of PET-MAD's zero-point and 300 K vibrations. The channel's edges are HSE06's at r²SCAN's lattice, with the valence edge raised as spin–orbit coupling raises r²SCAN's. The code is our DFT code, but for the channel's lattice and spin–orbit shift and the glass's ε∞, which are VASP's.", "check_against_measurements": {"summary": "This method failed its check, against internal photoemission from one group on 12 channels and photoemission from seven groups on silicon. Between channels, a change in the insulator's conduction edge over the channel's valence edge was 0.68 eV off (root mean square), where 0.5 was allowed and predicting no change gives 0.70. A change of insulator was 0.69 eV off for electrons, against 0.64, and 0.87 for holes, against 0.92. Without silica, both were about twice as far off as predicting no change. Against internal photoemission, the conduction edges of insulators other than silica lay 0.5 eV too low on silicon, on average, and 0.5 eV too high on germanium. Barriers for holes were 0.7 eV too high on average, and Al₂O₃'s and HfO₂'s on silicon 0.9 to 2.3 eV too high. Nine of the alloy channels weren't compared, SiGe among them. The channel's gap, which the barrier for electrons subtracts, is unchecked, as are the density, the permittivity and the bonds.", "properties": {}}, "caveats": ["The potential feels no long-range field, and it sets where the ions near the interface end up, and so the interface's dipole. Melting eight pairs again in r²SCAN moved their mean barriers by up to 0.7 eV, and the standard errors leave that out.", "A stack has a gap if r²SCAN gives it over 0.3 eV at its one k-point. The others are averaged in, and the mean is unsound if they are the majority.", "By our own rule, a cell is partly crystallised if its cations' strongest Bragg peak is over half a perfect crystal's. Glassy ones have 0.15 to 0.4 of it, and some lie between.", "The hybrid's gaps of these glasses can miss those of real films by about 2 eV either way. Silica's is 9.9 eV against a measured 8.9 (Afanas'ev and Stesmans, 2000)."], "this_stack": {"electron_barrier_ev": 1.514, "hole_barrier_ev": 3.126, "r2scan_gap_at_one_k_point_ev": 1.372}, "mean_of_all_stacks": {"electron_barrier_ev": 1.49, "hole_barrier_ev": 3.151, "percent_with_a_gap": 100.0}, "partly_crystallised": false, "strongest_bragg_peak_of_the_cations": 0.21, "mean_atom_of_the_channel_faces": {"bonds_to_insulator_anions": 2.25, "bonds_to_insulator_cations": 0.0, "bonds_along_the_face": 0.0, "share_with_under_four_bonds": 0.0}, "largest_force_left_ev_angstrom": 0.07, "quench_ps": 14.7, "structure_from_learned_potential": {"lattice_angstrom": [[11.782, 0.0, 0.0], [0.0, 11.782, 0.0], [0.0, 0.0, 34.82]], "sites_fractional": [["Ga", 0.9777, 0.0026, 0.4153], ["In", 0.2712, 0.2525, 0.4231], ["Ga", 0.0073, 0.4813, 0.4178], ["In", 0.2974, 0.7993, 0.4272], ["Ga", 0.5435, 0.9681, 0.4231], ["In", 0.6781, 0.2711, 0.4393], ["Ga", 0.4771, 0.4804, 0.4208], ["In", 0.7666, 0.7598, 0.4362], ["As", 0.133, 0.3716, 0.3773], ["As", 0.4001, 0.1166, 0.3816], ["As", 0.1241, 0.8819, 0.3852], ["As", 0.3853, 0.6369, 0.3827], ["As", 0.6073, 0.3733, 0.3787], ["As", 0.8778, 0.154, 0.3814], ["As", 0.6342, 0.85, 0.3763], ["As", 0.8874, 0.6269, 0.3867], ["Ga", 0.0033, 0.2515, 0.3376], ["In", 0.2549, 0.008, 0.3392], ["Ga", 0.0032, 0.7519, 0.341], ["In", 0.2561, 0.5107, 0.338], ["Ga", 0.4952, 0.2433, 0.3374], ["In", 0.7565, 0.0073, 0.3402], ["Ga", 0.5008, 0.7476, 0.337], ["In", 0.7533, 0.5038, 0.3405], ["As", 0.1151, 0.125, 0.2961], ["As", 0.385, 0.375, 0.2961], ["As", 0.1151, 0.625, 0.2961], ["As", 0.385, 0.875, 0.2961], ["As", 0.6151, 0.125, 0.2961], ["As", 0.885, 0.375, 0.2961], ["As", 0.6151, 0.625, 0.2961], ["As", 0.885, 0.875, 0.2961], ["Ga", 0.0, 0.0, 0.2538], ["In", 0.25, 0.25, 0.2538], ["Ga", 0.0, 0.5, 0.2538], ["In", 0.25, 0.75, 0.2538], ["Ga", 0.5, 0.0, 0.2538], ["In", 0.75, 0.25, 0.2538], ["Ga", 0.5, 0.5, 0.2538], ["In", 0.75, 0.75, 0.2538], ["As", 0.1151, 0.375, 0.2115], ["As", 0.385, 0.125, 0.2115], ["As", 0.1151, 0.875, 0.2115], ["As", 0.385, 0.625, 0.2115], ["As", 0.6151, 0.375, 0.2115], ["As", 0.885, 0.125, 0.2115], ["As", 0.6151, 0.875, 0.2115], ["As", 0.885, 0.625, 0.2115], ["Ga", 0.0, 0.25, 0.1692], ["In", 0.25, 0.0, 0.1692], ["Ga", 0.0, 0.75, 0.1692], ["In", 0.25, 0.5, 0.1692], ["Ga", 0.5, 0.25, 0.1692], ["In", 0.75, 0.0, 0.1692], ["Ga", 0.5, 0.75, 0.1692], ["In", 0.75, 0.5, 0.1692], ["As", 0.1151, 0.125, 0.1269], ["As", 0.385, 0.375, 0.1269], ["As", 0.1151, 0.625, 0.1269], ["As", 0.385, 0.875, 0.1269], ["As", 0.6151, 0.125, 0.1269], ["As", 0.885, 0.375, 0.1269], ["As", 0.6151, 0.625, 0.1269], ["As", 0.885, 0.875, 0.1269], ["Ga", 0.9937, 0.003, 0.0846], ["In", 0.2407, 0.2614, 0.0847], ["Ga", 0.9903, 0.5038, 0.085], ["In", 0.2556, 0.7459, 0.0881], ["Ga", 0.4971, 0.0066, 0.0863], ["In", 0.754, 0.2484, 0.083], ["Ga", 0.4981, 0.4965, 0.0852], ["In", 0.7537, 0.7497, 0.0858], ["As", 0.1042, 0.3874, 0.0428], ["As", 0.376, 0.1288, 0.0463], ["As", 0.1217, 0.8731, 0.0491], ["As", 0.3791, 0.6224, 0.0432], ["As", 0.6145, 0.3788, 0.0415], ["As", 0.8707, 0.1089, 0.0392], ["As", 0.6227, 0.8853, 0.0471], ["As", 0.8755, 0.6272, 0.0391], ["Ga", 0.9998, 0.2377, 0.0066], ["In", 0.2612, 0.9794, 0.0057], ["Ga", 0.0173, 0.7483, 0.006], ["In", 0.2047, 0.5487, 0.0026], ["Ga", 0.5072, 0.2302, 0.0043], ["In", 0.7149, 0.9965, 0.989], ["Ga", 0.489, 0.7719, 0.0123], ["In", 0.6945, 0.548, 0.9989], ["Ti", 0.395, 0.0368, 0.4954], ["O", 0.4017, 0.875, 0.9848], ["O", 0.3827, 0.417, 0.8913], ["O", 0.3166, 0.7176, 0.8513], ["O", 0.833, 0.685, 0.5804], ["O", 0.073, 0.0204, 0.9227], ["Ti", 0.1021, 0.9928, 0.867], ["O", 0.0373, 0.0618, 0.8213], ["O", 0.0688, 0.5202, 0.7859], ["Nb", 0.5461, 0.1828, 0.7792], ["O", 0.795, 0.1943, 0.4749], ["O", 0.1101, 0.669, 0.9724], ["O", 0.3923, 0.1483, 0.7632], ["O", 0.479, 0.1191, 0.9073], ["O", 0.8993, 0.3042, 0.973], ["O", 0.0939, 0.7442, 0.5258], ["Nb", 0.8759, 0.4087, 0.9333], ["Ti", 0.5307, 0.8869, 0.7654], ["O", 0.0492, 0.7642, 0.6463], ["O", 0.585, 0.2061, 0.8283], ["Ti", 0.6335, 0.8526, 0.5186], ["Ti", 0.6671, 0.8212, 0.8376], ["O", 0.6819, 0.8157, 0.783], ["O", 0.9091, 0.7418, 0.9222], ["O", 0.8347, 0.3492, 0.8861], ["O", 0.1844, 0.5394, 0.8916], ["O", 0.4335, 0.6447, 0.913], ["O", 0.4433, 0.9766, 0.6118], ["O", 0.7514, 0.9814, 0.5167], ["Ti", 0.303, 0.0478, 0.7379], ["Ti", 0.1096, 0.5085, 0.8378], ["O", 0.244, 0.5374, 0.5306], ["O", 0.2206, 0.8888, 0.5969], ["Nb", 0.7757, 0.0269, 0.4684], ["Ti", 0.0312, 0.9704, 0.773], ["O", 0.3896, 0.5172, 0.6025], ["Nb", 0.9424, 0.9019, 0.9289], ["Nb", 0.4759, 0.9151, 0.6644], ["O", 0.9424, 0.9434, 0.8712], ["O", 0.5861, 0.9188, 0.7092], ["O", 0.9702, 0.3185, 0.5152], ["O", 0.6392, 0.7357, 0.8852], ["O", 0.4081, 0.7774, 0.6594], ["O", 0.6809, 0.8506, 0.5692], ["O", 0.8617, 0.6286, 0.768], ["O", 0.3001, 0.9981, 0.5352], ["Nb", 0.3808, 0.5665, 0.8644], ["O", 0.2016, 0.1532, 0.7102], ["O", 0.8597, 0.9716, 0.7877], ["O", 0.6389, 0.701, 0.5094], ["O", 0.3331, 0.1654, 0.4736], ["O", 0.7968, 0.0341, 0.6785], ["O", 0.6079, 0.6504, 0.6153], ["O", 0.5005, 0.531, 0.5291], ["O", 0.8788, 0.5832, 0.6864], ["O", 0.9554, 0.0637, 0.4676], ["O", 0.7768, 0.4977, 0.5003], ["O", 0.0576, 0.236, 0.7734], ["O", 0.8234, 0.8062, 0.6478], ["O", 0.3898, 0.373, 0.448], ["Ti", 0.7229, 0.7612, 0.6064], ["O", 0.6532, 0.8854, 0.4636], ["O", 0.4009, 0.7451, 0.584], ["O", 0.4852, 0.3114, 0.9607], ["O", 0.1043, 0.8114, 0.9023], ["Ti", 0.3733, 0.4799, 0.55], ["Nb", 0.4559, 0.6432, 0.6248], ["O", 0.0466, 0.5377, 0.4668], ["O", 0.2411, 0.9435, 0.8506], ["Nb", 0.0695, 0.8845, 0.6125], ["O", 0.389, 0.922, 0.7583], ["Ti", 0.1517, 0.6226, 0.5], ["Ti", 0.1152, 0.2272, 0.8255], ["O", 0.8158, 0.7616, 0.8338], ["O", 0.8094, 0.1688, 0.843], ["O", 0.5828, 0.5633, 0.4489], ["O", 0.6267, 0.5164, 0.7419], ["Ti", 0.4506, 0.2755, 0.4939], ["Nb", 0.8493, 0.7785, 0.7821], ["O", 0.9785, 0.5653, 0.5351], ["O", 0.0157, 0.6217, 0.8575], ["O", 0.4618, 0.5726, 0.6761], ["O", 0.2995, 0.2466, 0.9194], ["O", 0.3741, 0.0075, 0.6895], ["Nb", 0.9352, 0.7253, 0.5389], ["Nb", 0.4877, 0.5896, 0.7291], ["Ti", 0.7163, 0.2891, 0.8555], ["Ti", 0.2304, 0.4011, 0.9173], ["O", 0.9712, 0.8633, 0.5724], ["O", 0.0675, 0.3633, 0.8462], ["Nb", 0.1045, 0.2684, 0.7242], ["O", 0.5864, 0.3456, 0.4847], ["O", 0.8642, 0.4137, 0.7471], ["Ti", 0.9488, 0.0729, 0.6814], ["Nb", 0.7195, 0.4035, 0.7641], ["O", 0.9135, 0.3767, 0.4463], ["Nb", 0.1664, 0.1619, 0.9325], ["O", 0.2537, 0.2724, 0.8139], ["O", 0.5009, 0.561, 0.8366], ["O", 0.2693, 0.4486, 0.9613], ["O", 0.1812, 0.997, 0.7655], ["O", 0.1104, 0.23, 0.452], ["Ti", 0.3681, 0.8561, 0.8523], ["O", 0.8275, 0.8122, 0.7196], ["Nb", 0.9877, 0.5351, 0.7402], ["O", 0.4863, 0.8994, 0.5287], ["Ti", 0.8457, 0.0223, 0.8362], ["O", 0.4086, 0.9333, 0.4512], ["Ti", 0.7305, 0.8995, 0.6842], ["O", 0.722, 0.3999, 0.8168], ["O", 0.5573, 0.0909, 0.9805], ["O", 0.5851, 0.6842, 0.976], ["O", 0.2482, 0.3513, 0.7398], ["Nb", 0.9294, 0.7235, 0.6848], ["O", 0.3018, 0.0463, 0.9512], ["O", 0.5029, 0.8537, 0.8229], ["O", 0.9798, 0.2188, 0.6917], ["O", 0.6095, 0.3109, 0.8928], ["O", 0.5946, 0.9006, 0.9467], ["O", 0.6663, 0.2602, 0.7498], ["O", 0.1468, 0.1459, 0.8732], ["O", 0.0268, 0.0146, 0.6388], ["O", 0.6301, 0.8765, 0.6425], ["Ti", 0.9245, 0.4645, 0.4994], ["Nb", 0.3725, 0.9011, 0.5722], ["Ti", 0.4683, 0.2857, 0.9116], ["O", 0.5084, 0.7341, 0.7413], ["O", 0.1209, 0.1558, 0.9852], ["O", 0.5065, 0.1314, 0.5094], ["O", 0.7092, 0.9572, 0.852], ["O", 0.9937, 0.9957, 0.7218], ["O", 0.4337, 0.8742, 0.9021], ["Nb", 0.9668, 0.2332, 0.4699], ["O", 0.2695, 0.4977, 0.8246], ["O", 0.7489, 0.4883, 0.9477], ["O", 0.9845, 0.5202, 0.9319], ["Nb", 0.4616, 0.0045, 0.9416], ["O", 0.3641, 0.5431, 0.7565], ["O", 0.5895, 0.0328, 0.7741], ["Nb", 0.5448, 0.7509, 0.9251], ["O", 0.2458, 0.6927, 0.4695], ["O", 0.0635, 0.4282, 0.7106], ["Ti", 0.6243, 0.5489, 0.4975], ["O", 0.6403, 0.0875, 0.4393], ["O", 0.0427, 0.679, 0.7214], ["O", 0.8593, 0.7552, 0.4949], ["O", 0.9698, 0.8758, 0.9809], ["Nb", 0.049, 0.666, 0.908], ["O", 0.0988, 0.3057, 0.9274], ["O", 0.0093, 0.822, 0.7834], ["O", 0.4741, 0.3499, 0.78], ["O", 0.3838, 0.332, 0.5366], ["O", 0.8144, 0.9847, 0.9399], ["Nb", 0.3268, 0.394, 0.7819], ["O", 0.8481, 0.9203, 0.4312]]}, "structure_after_r2scan": {"lattice_angstrom": [[11.782, 0.0, 0.0], [0.0, 11.782, 0.0], [0.0, 0.0, 34.82]], "sites_fractional": [["Ga", 0.9718, 0.9973, 0.4147], ["In", 0.2614, 0.2521, 0.4238], ["Ga", 0.0004, 0.4764, 0.4155], ["In", 0.2948, 0.7941, 0.4264], ["Ga", 0.5164, 0.9878, 0.4142], ["In", 0.6646, 0.2634, 0.4386], ["Ga", 0.4681, 0.4771, 0.4202], ["In", 0.7605, 0.7542, 0.4332], ["As", 0.1289, 0.3687, 0.3763], ["As", 0.3882, 0.1225, 0.3789], ["As", 0.1186, 0.8754, 0.3858], ["As", 0.3832, 0.6351, 0.3817], ["As", 0.6019, 0.3716, 0.3785], ["As", 0.8757, 0.1502, 0.3807], ["As", 0.6245, 0.8516, 0.3771], ["As", 0.8835, 0.6247, 0.3851], ["Ga", 0.0005, 0.2485, 0.3372], ["In", 0.247, 0.9993, 0.3389], ["Ga", 0.0008, 0.7496, 0.3403], ["In", 0.2538, 0.5084, 0.338], ["Ga", 0.4959, 0.2443, 0.3363], ["In", 0.7525, 0.0028, 0.3405], ["Ga", 0.4996, 0.7464, 0.3364], ["In", 0.7498, 0.5006, 0.3404], ["As", 0.1151, 0.125, 0.2961], ["As", 0.385, 0.375, 0.2961], ["As", 0.1151, 0.625, 0.2961], ["As", 0.385, 0.875, 0.2961], ["As", 0.6151, 0.125, 0.2961], ["As", 0.885, 0.375, 0.2961], ["As", 0.6151, 0.625, 0.2961], ["As", 0.885, 0.875, 0.2961], ["Ga", 0.0, 0.0, 0.2538], ["In", 0.25, 0.25, 0.2538], ["Ga", 0.0, 0.5, 0.2538], ["In", 0.25, 0.75, 0.2538], ["Ga", 0.5, 0.0, 0.2538], ["In", 0.75, 0.25, 0.2538], ["Ga", 0.5, 0.5, 0.2538], ["In", 0.75, 0.75, 0.2538], ["As", 0.1151, 0.375, 0.2115], ["As", 0.385, 0.125, 0.2115], ["As", 0.1151, 0.875, 0.2115], ["As", 0.385, 0.625, 0.2115], ["As", 0.6151, 0.375, 0.2115], ["As", 0.885, 0.125, 0.2115], ["As", 0.6151, 0.875, 0.2115], ["As", 0.885, 0.625, 0.2115], ["Ga", 0.0, 0.25, 0.1692], ["In", 0.25, 0.0, 0.1692], ["Ga", 0.0, 0.75, 0.1692], ["In", 0.25, 0.5, 0.1692], ["Ga", 0.5, 0.25, 0.1692], ["In", 0.75, 0.0, 0.1692], ["Ga", 0.5, 0.75, 0.1692], ["In", 0.75, 0.5, 0.1692], ["As", 0.1151, 0.125, 0.1269], ["As", 0.385, 0.375, 0.1269], ["As", 0.1151, 0.625, 0.1269], ["As", 0.385, 0.875, 0.1269], ["As", 0.6151, 0.125, 0.1269], ["As", 0.885, 0.375, 0.1269], ["As", 0.6151, 0.625, 0.1269], ["As", 0.885, 0.875, 0.1269], ["Ga", 0.9961, 0.0001, 0.084], ["In", 0.2453, 0.2574, 0.0842], ["Ga", 0.9943, 0.4997, 0.0846], ["In", 0.2562, 0.7451, 0.0871], ["Ga", 0.5001, 0.0035, 0.0858], ["In", 0.7559, 0.2466, 0.0828], ["Ga", 0.4993, 0.495, 0.0847], ["In", 0.7577, 0.7458, 0.085], ["As", 0.1104, 0.385, 0.0417], ["As", 0.3791, 0.1238, 0.0446], ["As", 0.1217, 0.8693, 0.0459], ["As", 0.3813, 0.6206, 0.042], ["As", 0.6142, 0.3742, 0.0407], ["As", 0.8748, 0.1072, 0.0382], ["As", 0.6266, 0.8822, 0.0463], ["As", 0.8787, 0.6183, 0.0384], ["Ga", 0.0084, 0.2342, 0.0058], ["In", 0.2695, 0.9707, 0.004], ["Ga", 0.0177, 0.7389, 0.0039], ["In", 0.2096, 0.5456, 0.9998], ["Ga", 0.5119, 0.2239, 0.0024], ["In", 0.7217, 0.9919, 0.9884], ["Ga", 0.4965, 0.7656, 0.0108], ["In", 0.6997, 0.5382, 0.9977], ["Ti", 0.3919, 0.0309, 0.4942], ["O", 0.4095, 0.8674, 0.9825], ["O", 0.3986, 0.4051, 0.8891], ["O", 0.3317, 0.7056, 0.8478], ["O", 0.8306, 0.6716, 0.5774], ["O", 0.0853, 0.0005, 0.9258], ["Ti", 0.1192, 0.9636, 0.8683], ["O", 0.0567, 0.0337, 0.821], ["O", 0.0853, 0.5033, 0.784], ["Nb", 0.5674, 0.1616, 0.7776], ["O", 0.7846, 0.1861, 0.4723], ["O", 0.1135, 0.6662, 0.968], ["O", 0.4084, 0.1304, 0.7635], ["O", 0.4898, 0.1076, 0.9049], ["O", 0.9134, 0.303, 0.9708], ["O", 0.0849, 0.7395, 0.5192], ["Nb", 0.8836, 0.4043, 0.9313], ["Ti", 0.5441, 0.8637, 0.7641], ["O", 0.0483, 0.7454, 0.6415], ["O", 0.6146, 0.1736, 0.8261], ["Ti", 0.6309, 0.8409, 0.5165], ["Ti", 0.6877, 0.8098, 0.8359], ["O", 0.701, 0.8004, 0.7813], ["O", 0.9265, 0.743, 0.9178], ["O", 0.846, 0.334, 0.8853], ["O", 0.2029, 0.5248, 0.8883], ["O", 0.4509, 0.6348, 0.9097], ["O", 0.4428, 0.9619, 0.6089], ["O", 0.7459, 0.9771, 0.5158], ["Ti", 0.3236, 0.0329, 0.7363], ["Ti", 0.1245, 0.4918, 0.8367], ["O", 0.2337, 0.5313, 0.5305], ["O", 0.2164, 0.8734, 0.5928], ["Nb", 0.7645, 0.0168, 0.467], ["Ti", 0.0522, 0.9497, 0.7711], ["O", 0.3843, 0.5085, 0.6024], ["Nb", 0.9453, 0.9097, 0.9298], ["Nb", 0.4903, 0.9043, 0.6617], ["O", 0.9541, 0.9316, 0.872], ["O", 0.5984, 0.8812, 0.7075], ["O", 0.9597, 0.3118, 0.5123], ["O", 0.6566, 0.7296, 0.8843], ["O", 0.4142, 0.7701, 0.6575], ["O", 0.6822, 0.8415, 0.5672], ["O", 0.8789, 0.6105, 0.766], ["O", 0.2968, 0.9895, 0.5331], ["Nb", 0.3959, 0.5553, 0.8624], ["O", 0.2177, 0.1346, 0.7076], ["O", 0.8817, 0.9544, 0.7845], ["O", 0.6307, 0.688, 0.5097], ["O", 0.33, 0.1612, 0.4722], ["O", 0.8076, 0.0162, 0.6813], ["O", 0.6068, 0.642, 0.6121], ["O", 0.4871, 0.5218, 0.5272], ["O", 0.8901, 0.5587, 0.6843], ["O", 0.9448, 0.0555, 0.4667], ["O", 0.7689, 0.4882, 0.4979], ["O", 0.076, 0.2089, 0.7734], ["O", 0.8218, 0.7807, 0.6473], ["O", 0.3814, 0.3701, 0.4474], ["Ti", 0.7246, 0.7492, 0.6034], ["O", 0.6543, 0.8733, 0.4637], ["O", 0.4003, 0.7339, 0.582], ["O", 0.5051, 0.3025, 0.9575], ["O", 0.1268, 0.8033, 0.8933], ["Ti", 0.3626, 0.4728, 0.5499], ["Nb", 0.4556, 0.6342, 0.6233], ["O", 0.0416, 0.5305, 0.4642], ["O", 0.2622, 0.9352, 0.8483], ["Nb", 0.0672, 0.8697, 0.6091], ["O", 0.4041, 0.9022, 0.754], ["Ti", 0.1465, 0.6136, 0.497], ["Ti", 0.1292, 0.2049, 0.8261], ["O", 0.8346, 0.7467, 0.8319], ["O", 0.8394, 0.1572, 0.8385], ["O", 0.5759, 0.558, 0.4479], ["O", 0.6415, 0.4909, 0.7376], ["Ti", 0.4413, 0.2707, 0.4944], ["Nb", 0.8677, 0.7606, 0.7799], ["O", 0.9742, 0.5578, 0.5319], ["O", 0.0324, 0.6065, 0.8554], ["O", 0.4717, 0.566, 0.6748], ["O", 0.313, 0.2373, 0.9188], ["O", 0.4056, 0.0085, 0.688], ["Nb", 0.9296, 0.7157, 0.5348], ["Nb", 0.5013, 0.5672, 0.7277], ["Ti", 0.7357, 0.2719, 0.8529], ["Ti", 0.2469, 0.3923, 0.9162], ["O", 0.9672, 0.8509, 0.5695], ["O", 0.0827, 0.345, 0.844], ["Nb", 0.1203, 0.2453, 0.724], ["O", 0.5769, 0.342, 0.4842], ["O", 0.8821, 0.3947, 0.745], ["Ti", 0.9596, 0.0534, 0.6815], ["Nb", 0.7369, 0.3834, 0.7614], ["O", 0.9064, 0.3721, 0.4437], ["Nb", 0.1786, 0.1541, 0.9316], ["O", 0.2698, 0.2465, 0.8167], ["O", 0.5136, 0.5492, 0.8335], ["O", 0.2838, 0.4446, 0.9601], ["O", 0.2009, 0.98, 0.7636], ["O", 0.0995, 0.2179, 0.4496], ["Ti", 0.3852, 0.8435, 0.8505], ["O", 0.8437, 0.7921, 0.7178], ["Nb", 0.006, 0.5151, 0.7381], ["O", 0.4829, 0.8911, 0.5262], ["Ti", 0.8704, 0.01, 0.8329], ["O", 0.4004, 0.9326, 0.4486], ["Ti", 0.7415, 0.8804, 0.6833], ["O", 0.7387, 0.3821, 0.8143], ["O", 0.5621, 0.0832, 0.9793], ["O", 0.5931, 0.6777, 0.9749], ["O", 0.2624, 0.3242, 0.7426], ["Nb", 0.9383, 0.6999, 0.6821], ["O", 0.3121, 0.0391, 0.9495], ["O", 0.5208, 0.8415, 0.821], ["O", 0.9919, 0.1983, 0.6928], ["O", 0.6206, 0.2967, 0.8871], ["O", 0.6075, 0.8935, 0.9455], ["O", 0.6834, 0.2406, 0.747], ["O", 0.1517, 0.1242, 0.8749], ["O", 0.0269, 0.999, 0.6364], ["O", 0.642, 0.8826, 0.6396], ["Ti", 0.917, 0.4564, 0.4964], ["Nb", 0.3714, 0.8896, 0.5695], ["Ti", 0.4827, 0.2737, 0.9088], ["O", 0.5184, 0.7072, 0.7456], ["O", 0.1276, 0.1504, 0.9835], ["O", 0.4996, 0.1285, 0.51], ["O", 0.7308, 0.9472, 0.848], ["O", 0.0144, 0.9715, 0.7192], ["O", 0.447, 0.8628, 0.9007], ["Nb", 0.9552, 0.2245, 0.4671], ["O", 0.2854, 0.4775, 0.8226], ["O", 0.7561, 0.4831, 0.9457], ["O", 0.9926, 0.5143, 0.9267], ["Nb", 0.4723, 0.9952, 0.9402], ["O", 0.3823, 0.5083, 0.7538], ["O", 0.6042, 0.0123, 0.7682], ["Nb", 0.5591, 0.7429, 0.9236], ["O", 0.245, 0.6792, 0.4668], ["O", 0.0842, 0.4068, 0.7099], ["Ti", 0.6149, 0.5369, 0.4964], ["O", 0.6259, 0.0809, 0.4384], ["O", 0.0565, 0.6582, 0.7173], ["O", 0.8502, 0.7444, 0.4916], ["O", 0.948, 0.8595, 0.9807], ["Nb", 0.059, 0.6642, 0.9054], ["O", 0.1145, 0.2988, 0.9251], ["O", 0.0291, 0.8008, 0.78], ["O", 0.4939, 0.3254, 0.7831], ["O", 0.3705, 0.3247, 0.5368], ["O", 0.8235, 0.0006, 0.9385], ["Nb", 0.3445, 0.3665, 0.7839], ["O", 0.8413, 0.9148, 0.4288]]}, "definitions": "The barrier for holes is the channel's valence edge less the insulator's, and that for electrons is the insulator's conduction edge less the channel's. By our own rule, the glass's valence edge passes over one filled level for every 20 anions, which in oxides usually puts it 0.2 to 0.7 eV under the highest, and with nitrogen can put it further. Its conduction edge passes over up to as many empty levels that are spread over fewer than ten atoms.", "run_times": ["r²SCAN and HSE06 on the channel's crystal in our DFT code (8 atoms): 279 s on 16 vCPUs (AMD EPYC).", "melt, quench and vibrations of the glass with PET-MAD, 6 runs (104 atoms): 1,582 to 1,771 s each on 4 vCPUs (AMD EPYC).", "r²SCAN relaxation of the glass in our DFT code, 6 runs (104 atoms): 267 to 966 s each on 16 vCPUs (AMD EPYC, Intel Xeon).", "levels of the glass in our DFT code, once with HSE06 and twice with dielectric-dependent PBE0, 6 runs (104 atoms): 393 to 732 s each on 16 vCPUs (AMD EPYC, Intel Xeon).", "melt and quench of the insulator on the channel with PET-MAD, 10 runs (243 atoms): 1,373 to 2,457 s each on 16 vCPUs (AMD EPYC).", "r²SCAN relaxation of the stack in our DFT code, 10 runs (243 atoms): 289 to 676 s each on 16 vCPUs (AMD EPYC, Intel Xeon)."]}